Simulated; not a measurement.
{"formula": "NiInNbSe3", "space_group": "P2_1/m", "property": "electric field gradients and quadrupole couplings", "method": {"name": "r²SCAN", "program": "our DFT code", "known_error": "In our tests on 74 crystals, 83 quadrupole couplings of various elements lay typically 10% from the measured ones, and within 25% four times in five, though small ones can be far off."}, "notes": ["The gradients are for atoms at rest. Vzz is the tensor's principal value of largest size. A coupling is the size of eQVzz/h, for the isotope's tabulated quadrupole moment Q (Stone, IAEA, INDC(NDS)-0833, 2021). A site's number counts its element's sites in the structure's order.", "Spin–orbit coupling is left out, which can move the gradients at and beside In. In our tests it moved some heavy elements' by next to nothing, and Bi's in Bi₂Se₃ by over half.", "The gradient at Ni is less sure than the known error says. In our repeats of gradients over 0.3 × 10²¹ V/m² that passed our other checks, our DFT code's and VASP's sizes differed by over a quarter at 17 of 48 sites of Ni and 12 of 44 of Ir, against 4% of all others."], "caution": "Some of these results are doubtful; see the notes after them.", "values": {"sites": {"Ni": {"Vzz_1e21_V_per_m2": 2.11, "asymmetry": 0.28, "isotope": "61Ni", "quadrupole_coupling_size_MHz": 8.27, "highest_NQR_line_MHz": 4.19}, "In": {"Vzz_1e21_V_per_m2": 4.97, "asymmetry": 0.93, "Vzz_axis": "at 86° to its shortest bond (to Se)", "isotope": "115In", "quadrupole_coupling_size_MHz": 92.8, "highest_NQR_line_MHz": 14.3}, "Nb": {"Vzz_1e21_V_per_m2": -5.11, "asymmetry": 0.58, "isotope": "93Nb", "quadrupole_coupling_size_MHz": 39.5, "highest_NQR_line_MHz": 6.4}, "Se1": {"Vzz_1e21_V_per_m2": -14.2, "asymmetry": 0.15}, "Se2": {"Vzz_1e21_V_per_m2": 8.44, "asymmetry": 0.04}, "Se3": {"Vzz_1e21_V_per_m2": -3.1, "asymmetry": 0.75}}}, "structure": {"cell": {"a": 8.204, "b": 3.608, "c": 9.935, "beta": 111.65}, "sites": [["Ni", "2e", 0.0238, 0.25, 0.1095], ["In", "2e", 0.4625, 0.25, 0.7893], ["Nb", "2e", 0.9641, 0.25, 0.6846], ["Se", "2e", 0.1761, 0.25, 0.9424], ["Se", "2e", 0.2661, 0.25, 0.3306], ["Se", "2e", 0.8323, 0.25, 0.3853]], "relaxed_in": "r²SCAN", "starting_structure": "a calculated one from the Alexandria database"}, "ground_state": {"method": "r²SCAN", "program": "our DFT code", "energy_above_hull_meV_per_atom": 78, "magnetic_order": "none"}, "notes_on_the_results": {"notes": ["By Löwdin's projections, In's p orbital along the axis of Vzz holds 0.30 electrons, and the two across it 0.38 each on average. These counts move charge from anions to cations, so they compare only between sites with like neighbours, and to about 0.03 electron. In our tests an imbalance of under 0.2 electron followed the gradient poorly.", "At Ni, Nb, Se1, Se2 and Se3, a coarser mesh of k-points may change the gradient by up to a quarter, or by 0.04 × 10²¹ V/m² where it is small.", "Where the asymmetry is near 1, Vzz's sign and axis say little.", "The remaining notes are on the crystal's structure and ground state.", "The ground state's bands, in r²SCAN, touch or overlap only slightly, and that functional can close a real gap."]}, "run_times": {"this_property": ["Our DFT code, r²SCAN single point with electric field gradients, 2 runs (12 atoms): 11 s (320 k-points) and 41 s (700 k-points) on 16 vCPUs.", "Our DFT code, r²SCAN single point (12 atoms, 320 k-points): 15 s on 16 vCPUs (AMD EPYC).", "Together these used 18 vCPU-minutes."]}}